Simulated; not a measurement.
{"formula": "Pd5PtSb2", "space_group": "Pbam", "property": "Bader charges", "method": {"name": "r²SCAN, with Bader's analysis of the density", "program": "our DFT code", "known_error": "In our tests on over 100 crystals, our DFT code's and VASP's mean charges of an element differed by 0.01 e in the median, and by about 0.3 e at most, in perchlorates, where our DFT code's match a calculation with all the electrons."}, "notes": ["A Bader charge is not an oxidation state: in a salt it's usually smaller, and in an alloy it also counts how the atoms share the space.", "Our own script averages the atoms' charges, and gives any maximum of the density on a bond between two like atoms of a non-metal or metalloid to those atoms.", "Electrons between the atoms, as in an electride, count as an atom's unless the density has a maximum there.", "The values leave out spin–orbit coupling."], "structure": {"cell": {"a": 5.692, "b": 11.382, "c": 4.029}, "sites": [["Pd", "2a", 0, 0, 0], ["Pd", "4g", -0.0009, 0.2506, 0], ["Pd", "4h", 0.246, 0.1265, 0.5], ["Pt", "2c", 0, 0.5, 0], ["Sb", "4h", 0.2461, 0.3757, 0.5]], "relaxed_in": "r²SCAN", "starting_structure": "a calculated one from the Alexandria database"}, "values": {"mean_charges_e": {"Pd": -0.17, "Pt": -0.51, "Sb": 0.69}, "mean_basin_volumes_Å3": {"Pd": 15.7, "Pt": 18.2, "Sb": 17.0}}, "ground_state": {"method": "r²SCAN", "program": "our DFT code", "energy_above_hull_meV_per_atom": 83, "magnetic_order": "none"}, "run_times": {"this_property": ["Our DFT code, r²SCAN single point with Bader charges (16 atoms, 324 k-points): 32 s on 16 vCPUs (Intel Xeon)."]}}